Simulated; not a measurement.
{"formula": "La6Pt2C", "space_group": "P2_1/c", "property": "orbital make-up of the electronic states", "method": {"name": "r²SCAN, with Löwdin's projections of the states", "program": "our DFT code", "known_error": "In our tests on 61 crystals, our DFT code and VASP agreed within 0.05 eV on a centre and 1 point on a share nine times in ten, but another choice of orbitals often changes a share by 10 to 60% of itself, and typically moves a centre by 0.1 eV, or by 0.3 for an early metal's d and 0.7 for a metal's p."}, "notes": ["Our DFT code projects the states on free atoms' orbitals, made orthogonal by Löwdin's method, and our own script averages over energy, so counts and shares are approximate.", "The values leave out spin–orbit coupling."], "caution": "The crystal's structure or ground state is in some doubt; see the notes after the results.", "values": {"filled_shells": null, "shares_at_the_fermi_level_percent": null}, "structure": {"cell": {"a": 6.863, "b": 7.413, "c": 12.157, "beta": 122.24}, "sites": [["La", "4e", 0.1113, 0.041, 0.2383], ["La", "4e", 0.233, 0.6881, 0.0628], ["La", "4e", 0.3694, 0.1734, 0.0607], ["Pt", "4e", 0.3123, 0.1032, 0.7612], ["C", "2a", 0, 0, 0]], "relaxed_in": "r²SCAN", "starting_structure": "a calculated one from the Alexandria database"}, "ground_state": {"method": "r²SCAN", "program": "our DFT code", "energy_above_hull_meV_per_atom": 24, "magnetic_order": "ferromagnetic", "kind_of_order_is_decided_in_this_method": false}, "notes_on_the_results": {"notes": ["A run for this analysis departs from the ground state's: a moment differs by 0.47 μB. So one of the two isn't converged, or they are in different states. For that reason its figures, which follow, don't count as the crystal's values. Filled states per atom, of the shells that this analysis covers, with their centre, and in brackets their mean energies around the 10% and the 90% mark: La 5d, 2.1 electrons at −1.73 eV (−4.53 to −0.19); La 4f, 0.2 electrons at −1.78 eV (−3.99 to −0.17); Pt 5d, 8.9 electrons at −3.50 eV (−3.84 to −3.13); C 2p, 3.1 electrons at −1.94 eV (−2.51 to −0.73). Energies are from the Fermi level, and states are counted down to −12 eV, or −17 for La 5d and C 2p. A shell may have gaps between its marks, and a little weight in a distant band can pull either one far out. The d shell of La is wide enough to take in part of its neighbours' states, so its count can be too high. The f shell of La is empty in the free atom, so what is counted in it is mixed in from other states, and depends much on the projection.", "A run for this analysis departs from the ground state's: a moment differs by 0.47 μB. So one of the two isn't converged, or they are in different states. For that reason its figures, which follow, don't count as the crystal's values. States at the Fermi level, per eV and per atom of each element: La 5d 1.040, La 4f 0.091, Pt 5d 0.157 and C 2p 0.217. So the states there are 72% La 5d, 6% La 4f, 4% Pt 5d, 2% C 2p and 16% in other orbitals. The d shell of La is wide enough to take in part of its neighbours' states, so its share can be too high. The f shell of La is empty in the free atom, so its share depends much on the projection. All the states, of both spins, per eV and atom: 0.965 at the Fermi level. Below it they average 1.057 over 0.3 eV and 0.740 over 1.5 eV, and above it 0.919 and 1.158. Within 1.5 eV of the Fermi level, and averaged over about 0.1 eV, that density is highest (1.50) at +1.45 eV. It is lowest (0.042) at the lower end of that range.", "The remaining notes are on the crystal's structure and ground state.", "The magnetic order is undecided, since the lowest states are too close to rank with confidence. DFT often gives a metal weak moments that the real one lacks, so this one's may not be real."]}, "run_times": {"this_property": ["Our DFT code, r²SCAN single point with density of states, 2 runs (18 atoms, 630-point k-mesh for the density of states, spin-polarised): 23 min (100 k-points) and 37 min (384 k-points) on 16 vCPUs (Intel Xeon)."]}}